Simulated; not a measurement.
{"formula": "CrV16O41", "space_group": "Pmm2", "property": "electric field gradients and quadrupole couplings", "method": {"name": "r²SCAN+U+rVV10 (U = 1 eV on Cr and 1 eV on V)", "program": "dft", "known_error": "In our tests on 74 crystals, none a known magnet or with a U, 83 quadrupole couplings lay typically 10% from the measured ones, but small ones can be far off, and in four salts with nearly degenerate d orbitals Fe's Mössbauer splittings were mostly 1.6 to 3 times too large."}, "notes": ["The gradients are for atoms at rest. Vzz is the tensor's principal value of largest size. A coupling is the size of eQVzz/h, for the isotope's tabulated quadrupole moment Q (Stone, IAEA, INDC(NDS)-0833, 2021). A site's number counts its element's sites in the structure's order.", "The gradients are those of the magnetic state, whose order, uneven filling of the orbitals or slight distortion can give a site a gradient or an asymmetry that the structure's symmetry forbids. Where it makes a site's atoms differ, the largest is given. An NQR line leaves out the hyperfine field of that order, which would split it.", "The remaining notes are on the crystal's structure and ground state.", "In our tests on oxides, the gap in r²SCAN with a U missed measured ones by 0.5 eV on average, and was about as often too wide as too narrow.", "r²SCAN+U+rVV10 can choose the wrong magnetic order, or give one to a crystal that really has none."], "caution": "Some of these results are doubtful; see the notes after them.", "values": {"sites": {"Cr": {"Vzz_1e21_V_per_m2": -6.95, "asymmetry": 0.73, "isotope": "53Cr", "quadrupole_coupling_size_MHz": 25.2, "highest_NQR_line_MHz": 13.7}, "V1": {"Vzz_1e21_V_per_m2": 5.48, "asymmetry": 0.36, "Vzz_axis": "at 73° to its shortest bond (to O)", "isotope": "51V", "quadrupole_coupling_size_MHz": 6.89, "highest_NQR_line_MHz": 1.46}, "V2": {"Vzz_1e21_V_per_m2": -0.91, "asymmetry": 0.02, "Vzz_axis": "at 46° to its shortest bond (to O)", "isotope": "51V", "quadrupole_coupling_size_MHz": 1.14, "highest_NQR_line_MHz": 0.245}, "V3": {"Vzz_1e21_V_per_m2": 1.81, "asymmetry": 0.5, "Vzz_axis": "at 65° to its shortest bond (to O)", "isotope": "51V", "quadrupole_coupling_size_MHz": 2.27, "highest_NQR_line_MHz": 0.475}, "V4": {"Vzz_1e21_V_per_m2": 3.95, "asymmetry": 0.55, "Vzz_axis": "along c (towards a neighbouring O)", "isotope": "51V", "quadrupole_coupling_size_MHz": 4.97, "highest_NQR_line_MHz": 1.03}, "V5": {"Vzz_1e21_V_per_m2": 2.38, "asymmetry": 0.48, "Vzz_axis": "at 77° to its shortest bond (to O)", "isotope": "51V", "quadrupole_coupling_size_MHz": 3.0, "highest_NQR_line_MHz": 0.627}, "O1": {"Vzz_1e21_V_per_m2": -4.54, "asymmetry": 0.44, "isotope": "17O", "quadrupole_coupling_size_MHz": 2.81, "highest_NQR_line_MHz": 0.814}, "O2": {"Vzz_1e21_V_per_m2": -5.0, "asymmetry": 0.64, "isotope": "17O", "quadrupole_coupling_size_MHz": 3.1, "highest_NQR_line_MHz": 0.87}, "O3": {"Vzz_1e21_V_per_m2": -5.85, "asymmetry": 0.19, "isotope": "17O", "quadrupole_coupling_size_MHz": 3.62, "highest_NQR_line_MHz": 1.08}, "O4": {"Vzz_1e21_V_per_m2": -5.12, "asymmetry": 0.81, "isotope": "17O", "quadrupole_coupling_size_MHz": 3.17, "highest_NQR_line_MHz": 0.864}, "O5": {"Vzz_1e21_V_per_m2": 1.18, "asymmetry": 0.04, "isotope": "17O", "quadrupole_coupling_size_MHz": 0.733, "highest_NQR_line_MHz": 0.22}, "O6": {"Vzz_1e21_V_per_m2": -5.23, "asymmetry": 0.7, "isotope": "17O", "quadrupole_coupling_size_MHz": 3.24, "highest_NQR_line_MHz": 0.901}, "O7": {"Vzz_1e21_V_per_m2": 0.91, "asymmetry": 0.76, "isotope": "17O", "quadrupole_coupling_size_MHz": 0.561, "highest_NQR_line_MHz": 0.154}, "O8": {"Vzz_1e21_V_per_m2": -5.18, "asymmetry": 0.66, "isotope": "17O", "quadrupole_coupling_size_MHz": 3.21, "highest_NQR_line_MHz": 0.898}, "O9": {"Vzz_1e21_V_per_m2": -5.88, "asymmetry": 0.21, "isotope": "17O", "quadrupole_coupling_size_MHz": 3.64, "highest_NQR_line_MHz": 1.08}, "O10": {"Vzz_1e21_V_per_m2": -6.21, "asymmetry": 0.16, "isotope": "17O", "quadrupole_coupling_size_MHz": 3.84, "highest_NQR_line_MHz": 1.15}, "O11": {"Vzz_1e21_V_per_m2": -0.56, "asymmetry": 0.37, "isotope": "17O", "quadrupole_coupling_size_MHz": 0.348, "highest_NQR_line_MHz": 0.102}, "O12": {"Vzz_1e21_V_per_m2": 0.68, "asymmetry": 0.8, "isotope": "17O", "quadrupole_coupling_size_MHz": 0.421, "highest_NQR_line_MHz": 0.115}, "O13": {"Vzz_1e21_V_per_m2": -5.14, "asymmetry": 0.37, "isotope": "17O", "quadrupole_coupling_size_MHz": 3.18, "highest_NQR_line_MHz": 0.931}, "O14": {"Vzz_1e21_V_per_m2": -5.41, "asymmetry": 0.87, "isotope": "17O", "quadrupole_coupling_size_MHz": 3.35, "highest_NQR_line_MHz": 0.905}, "O15": {"Vzz_1e21_V_per_m2": -5.24, "asymmetry": 0.78, "isotope": "17O", "quadrupole_coupling_size_MHz": 3.24, "highest_NQR_line_MHz": 0.89}, "O16": {"Vzz_1e21_V_per_m2": 1.24, "asymmetry": 0.53, "isotope": "17O", "quadrupole_coupling_size_MHz": 0.768, "highest_NQR_line_MHz": 0.22}}}, "structure": {"cell": {"a": 11.517, "b": 14.336, "c": 4.299}, "sites": [["Cr", "1a", 0, 0, -0.0038], ["V", "2e", 0.3508, 0, 0.0195], ["V", "2f", 0.3524, 0.5, 0.0152], ["V", "4i", 0.1494, 0.3769, 0.2451], ["V", "4i", 0.1581, 0.1319, 0.2745], ["V", "4i", 0.3519, 0.2522, 0.0266], ["O", "1a", 0, 0, 0.635], ["O", "1c", 0.5, 0, 0.109], ["O", "1d", 0.5, 0.5, 0.1266], ["O", "2e", 0.1588, 0, 0.1365], ["O", "2e", 0.3475, 0, 0.6525], ["O", "2f", 0.1841, 0.5, 0.1327], ["O", "2f", 0.3548, 0.5, 0.6489], ["O", "2g", 0, 0.1212, 0.1496], ["O", "2g", 0, 0.3768, 0.1428], ["O", "2h", 0.5, 0.2465, 0.1397], ["O", "4i", 0.1486, 0.3777, 0.6119], ["O", "4i", 0.1559, 0.1372, 0.6417], ["O", "4i", 0.1842, 0.255, 0.1409], ["O", "4i", 0.3189, 0.1222, 0.1336], ["O", "4i", 0.323, 0.3759, 0.1267], ["O", "4i", 0.3563, 0.2511, 0.6607]], "relaxed_in": "r²SCAN+U+rVV10 (U = 1 eV on Cr and 1 eV on V)", "starting_structure": "a calculated one from the Materials Project"}, "ground_state": {"method": "r²SCAN+U+rVV10", "program": "dft", "energy_above_hull_meV_per_atom": 62, "magnetic_order": "ferromagnetic", "kind_of_order_is_decided_in_this_method": false}, "notes_on_the_results": {"notes": ["By Löwdin's projections, V1's d orbitals hold 3.18 electrons, and dxy + dx²−y² − (dxz + dyz)/2 − dz² is +0.16, with z along the axis of Vzz; V4's d orbitals hold 3.26 electrons, and dxy + dx²−y² − (dxz + dyz)/2 − dz² is +0.04, with z along the axis of Vzz; V5's d orbitals hold 3.17 electrons, and dxy + dx²−y² − (dxz + dyz)/2 − dz² is +0.19, with z along the axis of Vzz. These counts move charge from anions to cations, so they compare only between sites with like neighbours, and to about 0.03 electron. A positive imbalance makes Vzz more positive, but uneven p orbitals, which aren't counted, often outweigh it.", "Where the asymmetry is near 1, Vzz's sign and axis say little.", "The remaining notes are on the crystal's structure and ground state.", "The magnetic order is undecided, since the lowest states are too close to rank with confidence.", "The electrons with a U may settle in several states, and this is the lowest that a search found in this cell."]}, "run_times": {"this_property": ["r²SCAN+U+rVV10 single point with electric field gradients (58 atoms, 56 k-points, spin-polarised): 2.0 min on 16 vCPUs (AMD EPYC).", "r²SCAN+U+rVV10 single point (58 atoms, 56 k-points, spin-polarised): 2.4 min on 16 vCPUs (AMD EPYC).", "Together these used 70 vCPU-minutes."]}}